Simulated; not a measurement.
{"formula": "Ta2NbC3", "space_group": "Immm", "property": "optical response and colour of a metal", "method": {"name": "r²SCAN", "program": "dft", "known_error": "In our tests on 21 metals, its reflectance near 633 nm missed the measured one by 4 percentage points in the median, but by 19 to 28 in copper, TiN and AuAl₂, and in an earlier test by 38 in VN."}, "notes": ["The spectrum is that of independent particles, without local fields or spin–orbit coupling. The free electrons' damping isn't calculated, but taken as 0.1 eV. The transitions between bands are smeared by 0.1 eV, and their lifetimes, which would smooth peaks and dips, are left out.", "A reflectance is a flat surface's at normal incidence, and the colour is that of its mirror reflection in daylight. They and ε are means over polarisations. The film is free-standing and has that mean ε, and the sunlight is AM1.5G. The sphere is far smaller than the wavelength, and a value for a range is a mean over photon energy. The dip is the lowest clear local minimum from 390 to 750 nm, and its place is only rough.", "The lowest plasmon is taken as the first energy at which ε₁ rises through zero with an ε₂ under 2, or under 5 if that zero is sharp. The strongest peak of energy loss can lie far higher. Over 8 eV ε₁ often grazes zero, so the plasmon can be many eV wide, and another zero could have counted. Its energy hasn't been tested against measurement."], "structure": {"cell": {"a": 3.159, "b": 4.468, "c": 9.486}, "sites": [["Ta", "4i", 0, 0, 0.3349], ["Nb", "2a", 0, 0, 0], ["C", "2d", 0.5, 0, 0.5], ["C", "4j", 0.5, 0, 0.1697]], "relaxed_in": "r²SCAN", "starting_structure": "a calculated one from the Alexandria database"}, "values": {"unscreened_plasma_energy_of_free_electrons_eV": 7.52, "least_unscreened_plasma_energy_over_polarisations_eV": 7.08, "polarisation_of_plasmon_and_onset": "along b", "lowest_plasmon_eV": 18.27, "interband_onset_eV": null, "reflectance_percent": {"450 nm": 31, "550 nm": 52, "633 nm": 61, "650 nm": 64}, "permittivity_at_633_nm": {"ε1": -6.9, "ε2": 9.2}, "dip_in_reflectance": {"wavelength_nm": 420, "reflectance_percent": 29}, "interband_ε2": {"0.5 eV": 88, "0.75 eV": 27, "1 eV": 16, "1.25 eV": 11, "1.5 eV": 9.6, "2 eV": 8.5, "3 eV": 6.7, "5 eV": 14}, "plasmonic_quality_−ε1/ε2_at_633_nm": 0.75, "colour_CIELAB": {"L*": 77, "a*": 2, "b*": 23, "C*": 23}, "sunlight_absorbed_by_an_opaque_piece_percent": 33, "daylight_through_a_10_nm_film_percent": 45, "width_of_hyperbolic_range_eV": 0.0, "absorption_of_a_small_sphere_in_water_um2_per_um3": {"400 to 700 nm": 26, "700 to 1350 nm": 4.1}, "mean_interband_ε2_from_800_to_2500_nm": 23}, "ground_state": {"method": "r²SCAN", "program": "dft", "energy_above_hull_meV_per_atom": 13, "magnetic_order": "none"}, "notes_on_the_results": {"notes": ["The free electrons' plasma energy is 7.52 eV (7.4 along a, 8.1 along b and 7.1 along c). The plasmon is given for light polarised along b, where the crystal conducts best. That polarisation's ε₁ first rises through zero at 2.56 eV, but with an ε₂ of 6.5 that is too damped to count as a plasmon. The lowest zero that is sharp, or has little loss, is the plasmon at 18.27 eV.", "Up to 8 eV, the mean ε₂ of the transitions between bands has local peaks of 94 at 0.5 eV and 16 at 4.5 eV. For light polarised along b, the ε₂ of the transitions between bands is already over 1 at 0.3 eV, the lowest energy that is looked at, so no onset is given. A clear window, in which it stays under 1 just above the plasmon, is looked for only where the plasmon lies under 5 eV.", "Between 0.5 and 5 eV, a small sphere of it in water absorbs with its most prominent peak at 2.42 eV, where its cross-section for each volume is 35 μm² per μm³ and ε is −1.8 + 6.8i. The sphere's plasmon needs ε₁ near −3.5 and a small ε₂.", "From 6.14 eV to 6.45 eV, ε₁ is negative for one polarisation and positive for another, and that is the widest of several such stretches. But to count as hyperbolic it has to be larger in size than ε₂ in both, and no such range is 0.05 eV wide. Within that stretch it comes nearest at 6.36 eV, where ε is 0.07 + 9.2i along a, 0.19 + 9.4i along b and −0.22 + 8.9i along c."]}, "run_times": {"this_property": ["r²SCAN single point with independent-particle optics (6 atoms, 960 k-points, 38 empty bands): 7.8 min on 4 vCPUs (AMD EPYC)."]}}